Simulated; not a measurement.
{"material": "amorphous Ge₁₉Te₅₄Se₂₇", "family": "selector and phase-change alloys", "design": {"base": "Te", "second": "Ge", "second_percent": 19, "third": "Se", "third_percent": 27, "fourth": null, "fourth_percent": 0}, "nominal_atomic_percent": {"Ge": 19.0, "Se": 27.0, "Te": 54.0}, "method": "One cell of this glass, which learned potentials quenched from the melt and DFT then relaxed. One cell's values scatter about the glass's. The melts were cooled under a load, which was chosen to bring six trial glasses near their measured densities. So fast a quench leaves more disorder than a real glass has, and the composition may really crystallise or unmix. VASP then calculated the cells in r²SCAN+rVV10 at one k-point, without spin. A cell counts as relaxed if no force is over 0.15 eV/Å. A learned potential proposes how the ions follow a strain or a field, and directions in which it slides are pinned. That can leave one cell's modulus a fifth too high. The moduli are Voigt's averages, an upper bound. Neighbours are counted within 0.4 Å of the sum of their covalent radii but not across four-membered rings, and their means are over the atoms. The mean bond length averages each kind of bond's median. The formation energy is from the elements' crystals and molecules, whose runs had their own cutoff and k-meshes, with no correction. The electrons' responses are plain r²SCAN's. The spectrum is of independent electrons on a finer mesh, with the empty bands raised by HSE06's shift. Tauc's line is fitted where α is 100,000 to 400,000 per cm. The index is at 1550 nm, from that spectrum alone. The index leaves out the defects' absorption, below the Tauc gap or under 0.25 eV in r²SCAN. A nearly gapless cell's index can be a fifth from the others'.", "check_against_measurements": {"summary": "Against measurements on chalcogenide films and glasses, this method's mean error, and its root-mean-square error in a change, were: density 3% low and 4% (32 cases, and 1 with no value); Young's modulus 14% low and 20% (32 cases); index 7% high and 11% (18 cases); dielectric constant κ 4% high and 24% (8 cases, and 2 with no value); Tauc gap 22% low and 29% (27 cases). Over amorphous materials of all sorts, they were 1% high and 2% for 50 bond lengths, and 1% high and 13% for 53 coordination numbers. Between like materials the Tauc gap did no better than predicting no change. There were too few cases to judge dielectric constant κ. No formation energy or thermal conductivity was compared.", "properties": {"density": {"bar": "met", "least_change_taken_as_resolved": "10%"}, "Young's modulus": {"bar": "missed, with an error in a change of 20%, against a bar of 13% and 44% for predicting no change", "least_change_taken_as_resolved": "22%"}, "refractive index": {"bar": "missed, with an error in a change of 11%, against a bar of 3.5% and 22% for predicting no change", "least_change_taken_as_resolved": "13%"}, "mean bond length": {"bar": "missed, with an error in a change of 2.7% among films, against a bar of 2% and 22% for predicting no change", "least_change_taken_as_resolved": "4%"}, "mean coordination number": {"bar": "missed, with an error in a change of 13% (15% among films), against a bar of 10% and 69% for predicting no change", "least_change_taken_as_resolved": "17%"}}, "failed": {"Tauc gap, between like materials": "an error in a change of 29%, against a bar of 9% and 24% for predicting no change"}}, "atoms_in_the_cell": {"Ge": 19, "Se": 27, "Te": 54}, "density_g_per_cm3": 5.03, "youngs_modulus_gpa": 18.378, "mean_coordination": 2.42, "mean_bond_length_angstrom": 2.59, "formation_energy_ev_per_atom": -0.007, "static_dielectric_constant": 20.267, "refractive_index": 3.573, "tauc_gap_ev": 0.918, "bulk_modulus_gpa": 11.16, "shear_modulus_gpa": 7.498, "electronic_dielectric_constant": 12.665, "hse06_gap_between_levels_at_gamma_ev": 1.155, "failures": [], "structure_from_the_learned_potential": {"cubic_cell_side_angstrom": 15.028, "positions_angstrom": {"Ge": [[13.741, 9.885, 9.563], [6.687, 0.009, 4.948], [9.895, 1.888, 13.43], [4.771, 8.369, 1.392], [6.639, 8.849, 9.8], [0.515, 4.565, 5.135], [11.565, 13.329, 13.725], [3.801, 6.928, 8.766], [6.592, 2.5, 3.206], [10.115, 9.661, 10.102], [7.023, 0.394, 8.506], [1.353, 8.446, 11.285], [13.315, 4.46, 13.395], [0.974, 3.58, 12.3], [2.126, 10.234, 8.266], [7.829, 12.164, 10.631], [1.454, 9.633, 14.716], [3.113, 5.949, 3.924], [5.205, 14.598, 1.52]], "Se": [[9.13, 11.386, 8.815], [1.174, 6.859, 5.027], [8.345, 0.904, 3.478], [6.763, 8.542, 7.435], [11.316, 0.335, 12.414], [0.46, 5.244, 13.951], [5.781, 10.962, 10.539], [13.851, 3.579, 11.218], [2.588, 8.126, 13.262], [11.771, 8.945, 8.589], [7.533, 13.829, 6.811], [14.171, 12.175, 10.103], [8.585, 8.047, 10.884], [0.285, 11.445, 13.771], [7.573, 14.521, 10.663], [2.47, 3.632, 4.098], [3.734, 8.801, 7.272], [3.675, 13.992, 14.833], [5.601, 2.112, 5.386], [13.105, 2.731, 0.037], [4.933, 1.915, 1.6], [5.092, 7.295, 10.73], [14.023, 8.516, 11.507], [15.018, 9.419, 7.592], [2.17, 10.57, 10.596], [5.428, 4.711, 13.519], [11.177, 10.523, 12.03]], "Te": [[0.799, 11.095, 4.721], [11.227, 5.946, 13.129], [4.476, 1.04, 8.472], [3.405, 10.57, 1.119], [9.038, 11.644, 12.959], [13.203, 1.097, 6.462], [12.426, 6.462, 6.058], [3.14, 3.914, 10.935], [7.649, 11.806, 2.799], [11.226, 14.475, 5.498], [5.414, 6.455, 5.084], [5.973, 8.849, 3.638], [10.689, 2.764, 0.753], [11.415, 4.424, 4.493], [13.908, 11.541, 1.033], [10.579, 13.989, 1.155], [11.632, 6.725, 2.169], [9.911, 3.874, 11.675], [0.361, 0.245, 3.698], [7.407, 13.577, 0.522], [3.745, 14.759, 10.799], [8.45, 7.219, 14.721], [12.699, 0.89, 9.237], [0.848, 13.966, 7.358], [14.876, 8.289, 1.284], [4.644, 2.209, 12.457], [7.316, 4.85, 2.463], [3.31, 6.226, 1.362], [13.166, 10.765, 4.009], [10.163, 11.138, 1.715], [13.454, 14.301, 0.879], [7.474, 1.215, 13.984], [13.083, 5.15, 8.373], [11.908, 13.304, 9.456], [2.125, 0.857, 5.802], [9.877, 9.316, 5.268], [1.405, 6.475, 9.598], [6.929, 4.454, 9.32], [7.631, 4.383, 14.617], [13.846, 3.697, 3.355], [1.744, 0.579, 0.428], [12.429, 8.345, 14.955], [1.036, 0.256, 10.068], [4.887, 13.458, 3.864], [0.54, 1.077, 13.029], [9.008, 7.352, 6.988], [4.607, 4.678, 7.644], [8.463, 2.567, 8.11], [9.265, 8.068, 2.849], [1.63, 12.913, 2.871], [0.272, 3.564, 7.581], [3.198, 12.444, 7.446], [12.232, 12.097, 6.358], [6.185, 8.634, 14.243]]}}, "structure_relaxed_by_dft": {"cubic_cell_side_angstrom": 15.087, "positions_angstrom": {"Ge": [[13.896, 9.845, 9.615], [6.646, 14.995, 4.853], [9.962, 1.874, 13.358], [4.596, 8.482, 1.258], [6.711, 8.986, 9.732], [0.356, 4.433, 4.943], [11.503, 13.407, 13.803], [3.908, 6.969, 8.671], [6.577, 2.492, 3.263], [10.204, 9.776, 10.131], [6.981, 0.407, 8.543], [1.399, 8.355, 11.241], [13.439, 4.451, 13.094], [1.205, 4.037, 12.293], [2.169, 10.279, 8.214], [7.886, 12.286, 10.677], [1.317, 9.655, 14.692], [2.993, 5.859, 3.857], [4.932, 14.498, 1.625]], "Se": [[9.202, 11.527, 8.864], [1.073, 6.715, 5.05], [8.411, 1.002, 3.519], [6.837, 8.698, 7.346], [11.244, 0.208, 12.301], [0.259, 5.769, 13.683], [5.852, 11.072, 10.575], [14.284, 3.678, 10.969], [2.591, 8.175, 13.275], [11.86, 8.98, 8.668], [7.412, 13.871, 6.882], [14.211, 12.132, 10.383], [8.642, 8.153, 10.832], [15.026, 11.322, 13.748], [7.621, 14.647, 10.726], [2.352, 3.529, 3.961], [3.773, 8.841, 7.177], [3.24, 14.188, 15.073], [5.553, 2.061, 5.38], [13.438, 2.507, 14.552], [5.052, 1.803, 1.553], [5.197, 7.374, 10.63], [14.131, 8.365, 11.478], [15.082, 9.58, 7.54], [2.241, 10.471, 10.573], [5.786, 4.865, 13.551], [11.229, 10.689, 12.064]], "Te": [[1.246, 10.087, 4.458], [11.23, 5.793, 12.956], [4.467, 1.094, 8.725], [3.328, 10.745, 0.81], [9.067, 11.673, 13.027], [12.542, 1.085, 6.097], [12.512, 6.686, 5.777], [3.475, 4.149, 11.058], [7.861, 11.996, 2.891], [11.088, 13.87, 5.617], [5.368, 6.458, 4.937], [5.776, 8.887, 3.529], [11.058, 2.732, 0.489], [11.359, 4.527, 4.494], [14.011, 11.641, 1.163], [10.59, 14.276, 1.105], [11.513, 6.843, 1.988], [10.037, 3.751, 11.471], [14.969, 14.779, 4.506], [6.695, 12.892, 0.554], [4.032, 14.846, 11.151], [8.437, 7.347, 14.893], [13.121, 0.753, 8.864], [0.995, 14.037, 8.253], [14.838, 8.413, 1.349], [5.096, 2.47, 12.649], [7.023, 4.937, 2.488], [3.114, 6.333, 1.315], [13.592, 10.327, 4.184], [10.405, 11.517, 1.764], [13.577, 14.434, 1.078], [7.666, 1.342, 14.453], [13.088, 5.543, 8.211], [12.131, 13.332, 9.417], [1.689, 0.778, 6.29], [9.943, 9.743, 5.1], [1.492, 6.48, 9.458], [6.993, 4.485, 9.225], [7.914, 4.302, 14.837], [13.668, 3.809, 3.123], [1.5, 0.147, 1.658], [12.539, 8.232, 14.86], [1.349, 0.374, 11.394], [4.456, 13.536, 4.035], [1.344, 1.892, 13.75], [9.173, 7.766, 6.869], [4.67, 4.703, 7.535], [8.421, 2.557, 7.992], [9.258, 8.347, 2.708], [1.607, 12.761, 3.236], [14.888, 3.503, 7.37], [3.241, 12.513, 7.538], [12.925, 11.978, 6.416], [6.166, 8.731, 14.277]]}}, "run_times": ["melt and quench on a learned NEP in LAMMPS, and an anneal on PET-MAD-S 1.6, 6 runs (100 atoms): 965 to 1,364 s each on 4 vCPUs (AMD EPYC).", "r²SCAN+rVV10 relaxation in VASP, 6 runs (100 atoms): 583 to 2,249 s each on 16 vCPUs (AMD EPYC, Intel Xeon).", "r²SCAN response to a field in VASP, 2 runs (100 atoms): 1,585 to 3,193 s each on 16 vCPUs (AMD EPYC, Intel Xeon).", "r²SCAN+rVV10 force constants in VASP, 2 runs (100 atoms): 542 to 1,004 s each on 16 vCPUs (AMD EPYC).", "r²SCAN+rVV10 elastic constants in VASP, 6 runs (100 atoms): 1,296 to 2,057 s each on 16 vCPUs (AMD EPYC, Intel Xeon).", "HSE06 levels in VASP, 4 runs (100 atoms): 215 to 341 s each on 16 vCPUs (AMD EPYC).", "r²SCAN optical spectrum in VASP, 4 runs (100 atoms): 433 to 710 s each on 16 vCPUs (AMD EPYC, Intel Xeon).", "r²SCAN response to a field in VASP, with no result, 2 runs: 101 to 5,140 s each on 16 vCPUs (Intel Xeon)."]}